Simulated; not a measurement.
{"formula": "PtP2S6", "space_group": "C2", "property": "point defect", "of": {"defect": "Br on S's site", "site": ["S", "4c", 0.2398, -0.0002, 0.7568]}, "method": {"name": "DD-RSH-CAM supercell at one k-point, with the atoms held where r²SCAN+rVV10 left them after a search in PBEsol, and corrected for its size", "program": "VASP 6.6.1, with our DFT code for the band gap and the permittivities, and pydefect 0.10.1 for the correction", "known_error": "Seventeen donors' levels were 0.19 eV from measured ones on average, but the six deeper than 0.1 eV were 0.4 off and the worst 1.7."}, "notes": ["Charges from +3 to −1 were calculated, in a supercell of 54 atoms whose images lie 10.0 Å apart. There, at one mean-value k-point, away from Γ, VASP relaxed 18 defect structures with PBEsol, and then, with r²SCAN+rVV10, the best at each charge that the defect held. A relaxation stops, often at its first step in the second functional, once it is predicted to gain under 4 meV more in the first or 8 meV in the second, and that gain is counted. One that runs out of steps may have up to 50 meV left. The size correction (after Kumagai and Oba) uses a static permittivity of 5.3 to 11.5 by axis. Of three sites it is on the one that is lowest at a charge of +1, by 0.04 and 0.06 eV in PBEsol. Its other charges were started only there, and on another site its levels may differ.", "Only the nearest neighbours are listed, so longer bonds may be left out.", "The remaining notes are on the crystal's structure and ground state.", "The gap in r²SCAN+rVV10 is typically 20 to 30% too narrow, by our tests."], "structure": {"cell": {"a": 5.784, "b": 10.016, "c": 6.705, "beta": 106.22}, "sites": [["Pt", "2a", 0, 0, 0], ["P", "4c", 0.0548, 0.6667, 0.1679], ["S", "4c", 0.2378, 0.8411, 0.2447], ["S", "4c", 0.2372, 0.1596, 0.2427], ["S", "4c", 0.2398, -0.0002, 0.7568]], "relaxed_in": "r²SCAN+rVV10", "starting_structure": "a calculated one from the Alexandria database"}, "values": {"host_band_gap_eV": 2.09, "stable_charges": [1, 0, -1], "transition_levels": [{"charges": "+1/0", "above_valence_band_eV": 0.85, "below_conduction_band_eV": 1.24}, {"charges": "0/-1", "above_valence_band_eV": 1.82, "below_conduction_band_eV": 0.27}]}, "ground_state": {"method": "r²SCAN+rVV10", "program": "our DFT code", "energy_above_hull_meV_per_atom": 8, "magnetic_order": "none"}, "notes_on_the_results": {"notes": ["VASP then ran DD-RSH-CAM on three of the defect's structures and on the perfect cell, with the atoms held. Those are the states that were stable in r²SCAN or might become so, and the hybrid hasn't tested any other charge. The valence-band top is the perfect cell's highest level, moved by r²SCAN's step from its k-point to the true top, and the gap of 2.1 eV is DD-RSH-CAM's by our DFT code. These values leave out spin–orbit coupling, which narrows the ground state's gap by 0.06 eV. DD-RSH-CAM's share of exact exchange falls from 100% at short range to 12% at long range, which is the inverse of the crystal's electronic permittivity, and is half way between at 0.4 Å. Where a band edge is made of d levels whose shell isn't full, DD-RSH-CAM's gap can be far too wide: by 1 to 3 eV in the monoxides from MnO to NiO (Liu et al., 2020, J. Phys.: Condens. Matter 32, 015502). In our tests it is 0.7 eV too wide in TiO₂, whose shell is empty, and in LiCoO₂, whose cobalt has no moment, it is 6.5 eV where HSE06 gives 4.2.", "As the Fermi level rises through the gap, the defect's charge goes from +1 to 0, then −1. (+1/0) lies 0.85 eV above the valence-band top and 1.24 eV below the conduction-band bottom. (0/−1) lies 1.82 eV above the valence-band top and 0.27 eV below the conduction-band bottom.", "Counting from the valence-band top, the study from r²SCAN+rVV10's energies, in HSE06's gap of 1.9 eV, has (+1/0) at 0.96 eV; (0/−1) at 1.77 eV. That puts (+1/0) 0.95 eV and (0/−1) 0.14 eV below HSE06's conduction-band bottom.", "At a charge of +1, it has 1 P at 2.28 Å and 1 Pt at 2.65 Å, where S had 1 P at 2.03 Å and 1 Pt at 2.42 Å. At a charge of 0, with one unpaired electron and 77% of the atoms' spin on one Pt and one S, it has 1 P at 2.18 Å, where S had 1 P at 2.03 Å and 1 Pt at 2.42 Å (of which 1 Pt is now 3.09 Å away), and lies 0.5 Å off the site. At a charge of −1, it has 1 P at 2.17 Å, where S had 1 P at 2.03 Å and 1 Pt at 2.42 Å (of which 1 Pt is now 3.28 Å away), and lies 0.4 Å off the site."]}, "run_times": {"this_property": ["Our DFT code, r²SCAN DFPT permittivity and Born charges with their ground state (9 atoms, 108 k-points, further k-points of its own for the field's response): 27 s on 16 vCPUs (AMD EPYC).", "Our DFT code, RPA@r²SCAN dielectric matrix at one q-point with its ground state (9 atoms, 3 k-points, 778 empty bands, 150 eV screening cutoff): 15 s on 16 vCPUs (Intel Xeon).", "Our DFT code, DD-RSH-CAM single point (9 atoms, 100 k-points): 99 s on 16 vCPUs (Intel Xeon).", "Our DFT code, DD-RSH-CAM's screened stand-in single point with band energies (9 atoms, 100 k-points, bands at 8 k-points): 3.1 min on 16 vCPUs (Intel Xeon).", "Our DFT code, r²SCAN single point, 2 runs (9 atoms): 7 s (48 k-points) and 19 s (192 k-points) on 4 vCPUs (AMD EPYC).", "Our DFT code, r²SCAN single point with band energies, 3 runs (9 atoms, 48 k-points): from 9 s (bands at 10 k-points) to 23 s (bands at 120 k-points) on 4 vCPUs (AMD EPYC), summing to 44 s.", "Our DFT code, HSE06 single point with band energies (9 atoms, 100 k-points, bands at 8 k-points): 1.9 min on 16 vCPUs (Intel Xeon).", "Our DFT code, r²SCAN single point with band energies (9 atoms, 100 k-points, bands at 4 k-points): 11 s on 4 vCPUs (Intel Xeon).", "Our DFT code, r²SCAN DFPT Γ-point phonons, permittivity and Born charges with their ground state (9 atoms, 108 k-points, further k-points of its own for the field's response): 54 s on 16 vCPUs (Intel Xeon).", "pydefect, finite-size charge corrections, 19 runs: 2 to 4 s each on 4 vCPUs, summing to 53 s.", "Its runs, timed or not, include those on the perfect crystal, and the semilocal search for the defect's structures."]}}